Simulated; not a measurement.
{"formula": "LiLaNp2O8", "space_group": "Cmmm", "property": "orbital make-up of the electronic states", "method": {"name": "r²SCAN+U (U = 1 eV on Np), with Löwdin's projections of the states", "program": "dft", "known_error": "We haven't tested it with a U on an f shell, and without a U another choice of orbitals often changes a share by 10 to 60% of itself, and typically moves a centre by 0.1 eV, or by 0.3 for an early metal's d and 0.7 for a metal's p."}, "notes": ["The DFT code projects the states on free atoms' orbitals, made orthogonal by Löwdin's method, and our own script averages over energy, so counts and shares are approximate.", "A shell's centre is the mean energy of the middle 80% of its filled states, over all its element's atoms, and its marks are the means around their 10% and 90% points. Its count includes its share of the bonds, so a formally empty shell has one too.", "What a shell has below the lowest energy that is counted, as in the 2s bands of N, O and F, is left out, so its count can be short.", "Energies are from the valence-band top, and states are counted down to −12 eV. A shell may have gaps between its marks, so its centre is a mean and needn't be a level. Weight in a distant band can pull a mark far out, and the centre too.", "The U lowers the filled states of the shell that it acts on and raises the empty ones, so these figures depend on its size.", "In reality the 5f states of Np are much changed by spin–orbit coupling and by correlation, which are left out, so their figures are only a rough guide.", "The shares of the highest filled and the lowest empty state are means over any states that are degenerate with them. Those within 0.3 eV can differ, since a flatter band nearby can outweigh that state.", "The rest of the states lies in shells that aren't named, such as most elements' outer s, or in no orbital, as between the atoms. Most metals' empty p shells aren't projected on, so their neighbours' counts and shares take in part of that weight.", "The d shells of La and Np are wide enough to take in part of the neighbours' states, so their weight in the filled states can be too high.", "The f shell of La is empty in the free atom, so its count is mixed in from other states, and its weight in the filled states depends much on the projection.", "The remaining notes are on the crystal's structure and ground state.", "The ground state's moments on neptunium are the spins alone, without the orbital moments that spin–orbit coupling brings. The real moments on neptunium, and their order, may be quite different, or they may vanish.", "With spin–orbit coupling a gap in r²SCAN+U is usually too narrow, so it needn't be nearer the real one than the gap without.", "r²SCAN+U can choose the wrong magnetic order, or give one to a crystal that really has none."], "caution": "The crystal's structure or ground state is in some doubt; see the notes after the results.", "structure": {"cell": {"a": 6.862, "b": 7.357, "c": 7.002}, "sites": [["Li", "2a", 0, 0, 0], ["La", "2d", 0, 0, 0.5], ["Np", "4l", 0, 0.5, 0.2406], ["O", "4i", 0, 0.3261, 0], ["O", "4j", 0, 0.3252, 0.5], ["O", "8o", 0.2209, 0, 0.2349]], "relaxed_in": "r²SCAN+U (U = 1 eV on Np)", "starting_structure": "a calculated one from the Alexandria database"}, "values": {"filled_shells": {"La 5d": {"electrons_per_atom": 1.0, "centre_eV": -2.96, "lower_mark_eV": -4.1, "upper_mark_eV": -1.2}, "La 4f": {"electrons_per_atom": 0.2, "centre_eV": -1.89, "lower_mark_eV": -3.4, "upper_mark_eV": -0.8}, "Np 6d": {"electrons_per_atom": 1.6, "centre_eV": -3.3, "lower_mark_eV": -4.1, "upper_mark_eV": -1.8}, "Np 5f": {"electrons_per_atom": 3.6, "centre_eV": -1.55, "lower_mark_eV": -3.0, "upper_mark_eV": -0.3}, "O 2p": {"electrons_per_atom": 4.5, "centre_eV": -2.27, "lower_mark_eV": -3.8, "upper_mark_eV": -0.8}}, "shares_within_0.3_eV_of_the_valence_band_top_percent": {"O 2p": 52, "Np 5f": 43, "Np 6d": 1, "La 5d": 1, "the rest": 4}, "shares_within_0.3_eV_of_the_conduction_band_bottom_percent": {"Np 5f": 90, "O 2p": 7, "Np 6d": 1, "La 5d": 1, "the rest": 2}, "shares_of_the_highest_filled_state_percent": {"O 2p": 60, "Np 5f": 33, "La 4f": 1, "the rest": 6}, "shares_of_the_lowest_empty_state_percent": {"Np 5f": 89, "O 2p": 8, "the rest": 2}}, "ground_state": {"method": "r²SCAN+U", "program": "dft", "energy_above_hull_meV_per_atom": 56, "magnetic_order": "antiferromagnetic"}, "notes_on_the_results": {"notes": ["The remaining notes are on the crystal's structure and ground state.", "The electrons with a U may settle in several states, and this is the lowest that a search found in this cell."]}, "run_times": {"this_property": ["r²SCAN+U single point with density of states (12 atoms, 100 k-points, 968-point k-mesh for the density of states, spin-polarised): 78 s on 16 vCPUs (Intel Xeon)."]}}